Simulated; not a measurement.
{"formula": "ScFeZn", "space_group": "Imma", "property": "magnetic ground state among collinear orders", "method": {"name": "r²SCAN", "program": "dft", "known_error": "On metals of V to Ni other than oxides and halides in our tests, it told rightly whether a magnet has a net moment or is an antiferromagnet in 82 of 96, made strong magnets' net moments 14% too large on average, and gave moments to 13 of 22 that have no magnetic order. Its competing phases and elements may have used any of our builds. Put on one zero, their energies agreed within 0.13 meV per atom in nine of ten, but about one magnetic run in fifty ended in another state."}, "notes": ["The moments are spins alone, and a site's is that within a sphere whose radius is about 0.4 of its atom's shortest bond.", "r²SCAN puts the magnetic metals Cr, Fe and Co too low in energy beside many of their compounds, so one that has been made can seem unstable, most of all where that element is among its competing phases.", "Plain r²SCAN's moments in the antiferromagnetic metals that we tested were about right where the measured ones are large, but 1 to 2 μB too high where those are about 2 μB or less. Plain r²SCAN also gives moments, small or large, to many metals that have no magnetic order."], "caution": "Some of these results are doubtful; see the notes after them.", "values": {"magnetic_order": "antiferromagnetic", "kind_of_order_is_decided_in_this_method": true, "net_moment_μB_per_formula_unit": 0.0, "site_moments_μB": {"Sc": [0.51, -0.51, 0.11, -0.11], "Fe": [2.57, -2.57], "Zn": [0.06, -0.06, 0.0]}, "list_of_orders": [{"order": "the ground state's order (spins opposed in none of the Fe–Fe pairs at 2.51 Å, half at 4.47 Å, 2/5 at 5.13 Å and all at 7.33 Å)", "energy_meV_per_magnetic_atom": -5.8}, {"order": "spins opposed in none of the Fe–Fe pairs at 2.51 Å, 1/4 at 4.47 Å, 3/10 at 5.13 Å and half at 7.33 Å", "energy_meV_per_magnetic_atom": -5.3}, {"order": "spins opposed in none of the Fe–Fe pairs at 2.51 Å, half at 4.47 Å, 3/5 at 5.13 Å and all at 7.33 Å", "energy_meV_per_magnetic_atom": -1.2}, {"order": "spins opposed in none of the Fe–Fe pairs at 2.51 Å, half at 4.47 Å, 3/5 at 5.13 Å and none at 7.33 Å", "energy_meV_per_magnetic_atom": -0.9}, {"order": "parallel spins", "energy_meV_per_magnetic_atom": 0}, {"order": "spins opposed in all of the Fe–Fe pairs at 2.51 Å, none at 4.47 Å, 4/5 at 5.13 Å and none at 7.33 Å", "energy_meV_per_magnetic_atom": 165}]}, "structure": {"cell": {"a": 5.053, "b": 5.14, "c": 7.247}, "sites": [["Sc", "4e", 0, 0.25, 0.6171], ["Fe", "4c", 0.25, 0.25, 0.25], ["Zn", "4a", 0, 0, 0]], "relaxed_in": "r²SCAN", "starting_structure": "a calculated one from the Alexandria database"}, "ground_state": {"method": "r²SCAN", "program": "dft", "energy_above_hull_meV_per_atom": 91}, "notes_on_the_results": {"notes": ["By their coarse meshes of k-points, the list's energies can be several meV off.", "Spins are parallel out to 2.53 Å, and opposed in half of the Fe–Fe pairs at 4.44 Å and in none at 5.05 Å. The spins form (001) layers 3.6 Å apart, two up and two down.", "This is the lowest state found from 13 collinear starts. The list's distances and energies, per Fe, are from rougher runs with fewer k-points, on the structure relaxed from parallel spins. With the two compared states relaxed and with the full k-points, this state lies 9.1 meV per Fe below parallel spins. The list leaves out further states, from +39 up.", "In its magnetic order, a distortion shifts atoms by up to 0.02 Å, which is averaged out in the structure that is given."]}}